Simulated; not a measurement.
{"formula": "Ca4MgAl2", "space_group": "R-3m", "property": "orbital make-up of the electronic states", "method": {"name": "r²SCAN, with Löwdin's projections of the states", "program": "our DFT code", "known_error": "In our tests on 61 crystals, our DFT code and VASP agreed within 0.05 eV on a centre and 1 point on a share nine times in ten, but another choice of orbitals often changes a share by 10 to 60% of itself, and typically moves a centre by 0.1 eV, or by 0.3 for an early metal's d and 0.7 for a metal's p."}, "notes": ["Our DFT code projects the states on free atoms' orbitals, made orthogonal by Löwdin's method, and our own script averages over energy, so counts and shares are approximate.", "A shell's centre is the mean energy of the middle 80% of its filled states, over all its element's atoms, and its marks are the means around their 10% and 90% points. Its count includes its share of the bonds, so a formally empty shell has one too.", "Energies are from the Fermi level, and states are counted down to −17 eV. A shell may have gaps between its marks, so its centre is a mean and needn't be a level. Weight in a distant band can pull a mark far out, and the centre too.", "Densities of states are of both spins, and are converged to about 5%, except beside narrow peaks and in dips. Those at the Fermi level are averaged over about 0.1 eV, so beside a steep edge they take in its tail.", "The rest of the states lies in shells that aren't named, such as most elements' outer s, or in no orbital, as between the atoms. Most metals' empty p shells aren't projected on, so their neighbours' counts and shares take in part of that weight.", "The empty d shell of Ca is projected on for the shares, and not for the counts.", "The d shell of Ca is wide enough to take in part of the neighbours' states, so its weight at the Fermi level can be too high."], "structure": {"cell": {"a": 5.33, "c": 25.974}, "sites": [["Ca", "6c", 0, 0, 0.1289], ["Ca", "6c", 0, 0, 0.3812], ["Mg", "3a", 0, 0, 0], ["Al", "6c", 0, 0, 0.2564]], "relaxed_in": "r²SCAN", "starting_structure": "a calculated one from the Alexandria database"}, "values": {"filled_shells": {"Al 3p": {"electrons_per_atom": 3.7, "centre_eV": -0.91, "lower_mark_eV": -2.4, "upper_mark_eV": -0.1}}, "states_at_the_fermi_level_per_eV_per_atom": 0.73, "mean_states_per_eV_per_atom_in_ranges_from_the_fermi_level": {"−1.5 to 0 eV": 0.76, "−0.3 to 0 eV": 1.07, "0 to 0.3 eV": 0.33, "0 to 1.5 eV": 0.46}, "shares_at_the_fermi_level_percent": {"Al 3p": 57, "Ca 3d": 36, "the rest": 7}, "states_at_the_fermi_level_per_eV_per_atom_of_its_element": {"Ca 3d": 0.46, "Al 3p": 1.45}}, "ground_state": {"method": "r²SCAN", "program": "our DFT code", "energy_above_hull_meV_per_atom": 66, "magnetic_order": "none"}, "notes_on_the_results": {"notes": ["Within 1.5 eV of the Fermi level the density of states, per eV and atom and averaged over about 0.1 eV, is highest (1.28) at −0.10 eV. It stays above half of that from −0.83 to +0.03 eV. Within 1.5 eV of the Fermi level it is lowest (0.29) at +0.20 eV."]}, "run_times": {"this_property": ["Our DFT code, r²SCAN single point with density of states, 2 runs (7 atoms, 8×8×8 k-mesh, 15×15×15 k-mesh for the density of states): 15 to 17 s each on 16 vCPUs (AMD EPYC).", "Of these, the runs added for the analysis of the shells (methods run: r²SCAN) used 4.0 vCPU-minutes.", "Of these, the runs added for the analysis of the Fermi level (methods run: r²SCAN) used 4.5 vCPU-minutes.", "A calculation may also rest on runs that weren't added for it."]}}